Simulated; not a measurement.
{"formula": "LiGdCl4", "space_group": "I4_1/a", "property": "Bader charges", "method": {"name": "r²SCAN, with Bader's analysis of the density", "program": "our DFT code", "known_error": "In our tests on over 100 crystals, our DFT code's and VASP's mean charges of an element differed by 0.01 e in the median, and by about 0.3 e at most, in perchlorates, where our DFT code's match a calculation with all the electrons."}, "notes": ["A Bader charge is not an oxidation state: in a salt it's usually smaller, and in an alloy it also counts how the atoms share the space.", "Our own script averages the atoms' charges, and gives any maximum of the density on a bond between two like atoms of a non-metal or metalloid to those atoms.", "The remaining notes are on the crystal's structure and ground state.", "The gap of a halide in r²SCAN is typically 25 to 35% too narrow, by our tests.", "r²SCAN can choose the wrong magnetic order, or give one to a crystal that really has none."], "caution": "The crystal's structure or ground state is in some doubt; see the notes after the results.", "values": {"mean_charges_e": {"Li": 0.91, "Gd": 2.15, "Cl": -0.76}, "mean_basin_volumes_Å3": {"Li": 3.7, "Gd": 16.0, "Cl": 29.5}}, "structure": {"origin_choice": 2, "cell": {"a": 6.465, "c": 13.201}, "sites": [["Li", "4a", 0, 0.25, 0.125], ["Gd", "4b", 0, 0.25, 0.625], ["Cl", "16f", 0.1702, 0.0322, 0.7952]], "relaxed_in": "r²SCAN", "starting_structure": "a measured one from the Crystallography Open Database"}, "ground_state": {"method": "r²SCAN", "program": "our DFT code", "energy_above_hull_meV_per_atom": 1, "magnetic_order": "ferromagnetic", "kind_of_order_is_decided_in_this_method": false}, "notes_on_the_results": {"notes": ["The remaining notes are on the crystal's structure and ground state.", "Learned potentials relaxed some other structures of this formula and put them higher, and DFT didn't calculate them, so one may still be lower.", "The magnetic order is undecided, since the lowest states are too close to rank with confidence."]}, "run_times": {"this_property": ["Our DFT code, r²SCAN single point with Bader charges (12 atoms, 128 k-points, spin-polarised): 54 s on 4 vCPUs (AMD EPYC)."]}}